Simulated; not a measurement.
{"material": "amorphous In₆₀Ga₁₇Zn₁₃W₁₀ oxide", "family": "amorphous oxide semiconductors", "design": {"base": "In", "second": "Zn", "second_percent": 13, "third": "Ga", "third_percent": 17, "fourth": "W", "fourth_percent": 10}, "nominal_atomic_percent": {"Ga": 6.58, "In": 23.21, "O": 61.32, "W": 3.87, "Zn": 5.03}, "method": "One cell of this glass, which learned potentials quenched from the melt and DFT then relaxed. One cell's values scatter about the glass's. Springs kept the hot anions from pairing. So fast a quench leaves more disorder than a real glass has, and the composition may really crystallise or unmix. VASP then calculated the cells in r²SCAN+rVV10 at one k-point, without spin. A cell counts as relaxed if no force is over 0.15 eV/Å. A learned potential proposes how the ions follow a strain or a field, and directions in which it slides are pinned. That can leave one cell's modulus a fifth too high. The moduli are Voigt's averages, an upper bound. Neighbours are counted within 1.32 times the cation's usual distance to its three nearest anions, and their means are over the cations. The mean bond length averages each kind of bond's median. The formation energy is from the elements' crystals and molecules, whose runs had their own cutoff and k-meshes, with no correction. The electrons' responses are plain r²SCAN's. ε∞ is from our DFT code, by perturbation theory on a 3×3×3 mesh, with the cells as VASP had relaxed them. The ions' part of κ is VASP's, with Born charges from a finite field at one k-point. The spectrum is VASP's, of independent electrons on a 3×3×3 mesh, with the empty bands raised by HSE06's shift. Tauc's line is fitted where α is 30,000 to 200,000 per cm, and no gap is given where it ends well below the cells' lowest transitions. The index is at 633 nm, from our DFT code's ε∞, with that spectrum's dispersion.", "check_against_measurements": {"summary": "Against measurements on dense films and bulk glasses of oxides and oxynitrides, this method's mean error, and its root-mean-square error in a change, were: density 1% low and 5% (45 cases); Young's modulus 18% low and 21% (29 cases); index 1% high and 3% (34 cases); dielectric constant κ 3% low and 37% (76 cases); Tauc gap 13% low and 23% (31 cases, and 1 with no value). Over amorphous materials of all sorts, they were 1% high and 2% for 50 bond lengths, and 1% high and 13% for 53 coordination numbers. No formation energy or thermal conductivity was compared. Those cases had ε∞ from VASP's finite field at one k-point, so the index and κ with our DFT code's ε∞ haven't been compared with measurements.", "properties": {"density": {"bar": "met", "least_change_taken_as_resolved": "12%"}, "Young's modulus": {"bar": "missed, with an error in a change of 21% (23% among films), against a bar of 11% and 64% for predicting no change", "least_change_taken_as_resolved": "26%"}, "refractive index": {"bar": "missed, with an error in a change of 4.1% among films, against a bar of 3.5% and 19% for predicting no change", "least_change_taken_as_resolved": "7%"}, "dielectric constant κ": {"bar": "missed, with an error in a change of 37% (45% among films), against a bar of 15% and 90% for predicting no change", "least_change_taken_as_resolved": "57%"}, "mean bond length": {"bar": "missed, with an error in a change of 2.7% among films, against a bar of 2% and 22% for predicting no change", "least_change_taken_as_resolved": "4%"}, "mean coordination number": {"bar": "missed, with an error in a change of 13% (15% among films), against a bar of 10% and 69% for predicting no change", "least_change_taken_as_resolved": "17%"}}}, "atoms_in_the_cell": {"Ga": 7, "In": 23, "O": 62, "W": 4, "Zn": 5}, "density_g_per_cm3": 6.795, "youngs_modulus_gpa": 123.649, "mean_coordination": 5.436, "mean_bond_length_angstrom": 2.084, "formation_energy_ev_per_atom": -1.881, "static_dielectric_constant": 17.427, "refractive_index": 2.161, "tauc_gap_ev": 3.107, "bulk_modulus_gpa": 119.693, "shear_modulus_gpa": 46.561, "electronic_dielectric_constant": 4.439, "hse06_gap_between_levels_at_gamma_ev": 2.734, "failures": [], "structure_from_the_learned_potential": {"cubic_cell_side_angstrom": 10.845, "positions_angstrom": {"Ga": [[6.132, 3.708, 0.786], [1.078, 1.819, 5.389], [1.528, 4.618, 7.097], [3.851, 8.267, 0.087], [4.154, 0.502, 3.953], [4.681, 3.212, 3.319], [0.527, 10.514, 10.669]], "In": [[9.57, 2.072, 4.051], [7.773, 7.183, 7.301], [1.421, 10.03, 3.71], [8.75, 2.191, 10.772], [4.724, 9.13, 5.892], [3.018, 3.995, 9.903], [7.255, 0.782, 2.564], [9.123, 5.211, 2.233], [10.705, 7.19, 4.521], [0.512, 2.341, 1.451], [3.707, 2.081, 6.556], [10.369, 9.81, 6.489], [9.269, 7.492, 9.971], [6.173, 6.492, 0.018], [7.018, 3.641, 5.208], [1.466, 7.496, 8.706], [7.399, 0.717, 6.602], [2.504, 10.335, 7.977], [4.37, 6.146, 3.828], [10.609, 1.978, 8.124], [9.387, 8.671, 1.829], [7.567, 8.548, 4.38], [7.381, 4.173, 8.407]], "O": [[3.566, 9.811, 1.223], [7.617, 8.248, 0.324], [6.657, 2.645, 7.081], [0.527, 5.592, 5.846], [3.192, 8.297, 7.633], [7.996, 5.169, 6.566], [3.959, 2.719, 8.487], [10.082, 9.291, 10.814], [8.855, 4.141, 4.051], [1.197, 0.282, 1.578], [4.689, 1.128, 10.716], [6.035, 2.566, 2.175], [3.326, 4.427, 3.159], [8.865, 7.121, 3.339], [0.677, 2.731, 3.51], [2.494, 0.839, 4.747], [10.713, 0.377, 4.744], [2.608, 5.683, 8.252], [2.706, 6.954, 2.586], [4.764, 4.654, 0.065], [0.904, 8.736, 5.351], [4.239, 0.062, 6.994], [7.572, 0.182, 0.325], [9.231, 3.368, 8.964], [9.076, 8.077, 5.94], [8.419, 9.916, 3.099], [5.387, 5.11, 7.927], [3.609, 1.471, 2.397], [4.877, 2.078, 4.8], [10.574, 1.292, 10.211], [4.442, 7.03, 9.567], [7.626, 6.177, 9.217], [0.548, 8.399, 2.572], [2.259, 3.472, 5.835], [5.787, 4.636, 3.983], [4.936, 7.474, 1.387], [7.646, 1.638, 4.642], [5.354, 9.344, 10.115], [0.459, 5.678, 3.001], [3.52, 9.492, 4.122], [5.602, 7.78, 4.269], [1.72, 5.278, 0.497], [2.302, 2.404, 0.311], [6.724, 9.804, 5.83], [5.753, 7.683, 7.167], [9.291, 0.452, 7.39], [10.583, 6.363, 8.861], [2.269, 10.727, 10.027], [6.865, 2.889, 10.118], [10.391, 2.802, 6.091], [9.083, 1.728, 1.987], [7.329, 5.108, 1.124], [6.704, 0.277, 8.658], [8.089, 8.866, 8.686], [1.098, 3.701, 8.668], [0.626, 9.352, 8.283], [10.203, 6.716, 0.918], [10.065, 3.865, 0.732], [3.794, 6.259, 5.938], [1.464, 1.131, 7.183], [5.654, 10.571, 3.173], [1.972, 7.847, 10.84]], "W": [[7.032, 9.821, 9.922], [3.232, 0.75, 0.753], [1.32, 6.705, 1.513], [4.365, 6.522, 7.654]], "Zn": [[5.53, 1.813, 9.045], [4.852, 8.897, 2.685], [9.712, 4.61, 5.817], [1.611, 4.366, 4.011], [10.588, 4.631, 9.824]]}}, "structure_relaxed_by_dft": {"cubic_cell_side_angstrom": 10.82, "positions_angstrom": {"Ga": [[6.146, 3.725, 0.798], [1.185, 1.803, 5.399], [1.545, 4.545, 7.078], [3.822, 8.27, 0.12], [4.155, 0.467, 3.989], [4.594, 3.178, 3.226], [0.536, 10.419, 10.429]], "In": [[9.595, 2.053, 4.078], [7.776, 7.171, 7.269], [1.426, 9.974, 3.69], [8.734, 2.181, 10.735], [4.696, 9.069, 5.896], [2.981, 4.003, 9.94], [7.252, 0.79, 2.568], [9.124, 5.207, 2.209], [10.671, 7.201, 4.535], [0.488, 2.307, 1.46], [4.13, 2.308, 6.608], [10.439, 9.897, 6.518], [9.245, 7.485, 9.921], [6.151, 6.494, 0.011], [7.01, 3.648, 5.086], [1.472, 7.505, 8.675], [7.307, 0.703, 6.586], [2.589, 10.392, 7.934], [4.357, 6.146, 3.78], [10.538, 1.981, 8.085], [9.354, 8.673, 1.824], [7.566, 8.533, 4.387], [7.31, 4.152, 8.355]], "O": [[3.522, 9.772, 1.304], [7.561, 8.242, 0.324], [6.454, 2.659, 6.985], [0.614, 5.501, 5.731], [3.201, 8.334, 7.568], [7.954, 5.134, 6.518], [3.923, 2.674, 8.594], [9.992, 9.289, 10.779], [8.86, 4.129, 4.025], [1.196, 0.261, 1.494], [4.67, 1.086, 10.793], [6.047, 2.547, 2.156], [3.256, 4.431, 3.176], [8.842, 7.116, 3.327], [0.713, 2.734, 3.513], [2.463, 0.744, 4.66], [10.686, 0.359, 4.704], [2.574, 5.688, 8.223], [2.68, 6.946, 2.584], [4.748, 4.664, 0.107], [0.931, 8.712, 5.396], [4.28, 0.169, 6.89], [7.545, 0.203, 0.344], [9.159, 3.369, 8.897], [9.098, 8.065, 5.944], [8.403, 9.912, 3.109], [5.335, 5.047, 7.912], [3.6, 1.504, 2.439], [4.903, 2.079, 4.718], [10.533, 1.262, 10.132], [4.386, 7.017, 9.548], [7.598, 6.157, 9.18], [0.526, 8.384, 2.579], [2.383, 3.348, 5.924], [5.74, 4.618, 3.888], [4.915, 7.438, 1.405], [7.651, 1.639, 4.652], [5.315, 9.329, 10.111], [0.412, 5.692, 2.965], [3.541, 9.391, 4.133], [5.634, 7.72, 4.276], [1.717, 5.283, 0.47], [2.292, 2.413, 0.353], [6.695, 9.735, 5.849], [5.744, 7.632, 7.191], [9.195, 0.477, 7.363], [10.55, 6.361, 8.774], [2.346, 10.719, 9.978], [6.848, 2.892, 10.093], [10.447, 2.835, 6.079], [9.093, 1.741, 1.994], [7.332, 5.129, 1.116], [6.676, 0.293, 8.653], [8.044, 8.853, 8.66], [1.083, 3.663, 8.661], [0.635, 9.389, 8.425], [10.176, 6.714, 0.878], [10.041, 3.853, 0.694], [3.794, 6.232, 5.916], [1.226, 0.887, 7.106], [5.659, 10.539, 3.183], [1.938, 7.87, 10.818]], "W": [[7.01, 9.795, 9.921], [3.172, 0.732, 0.816], [1.295, 6.7, 1.503], [4.342, 6.492, 7.644]], "Zn": [[5.487, 1.753, 9.184], [4.879, 8.864, 2.695], [9.692, 4.612, 5.798], [1.556, 4.402, 4.049], [10.533, 4.636, 9.766]]}}, "run_times": ["r²SCAN response to a field in our DFT code, 4 runs (101 atoms): 31 to 35 s each on one H100."]}